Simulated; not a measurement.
{"formula": "Cu2Al2TeS3", "space_group": "C2", "property": "point defect", "of": {"defect": "F on Te's site"}, "method": {"name": "r²SCAN supercell at one k-point, searched from several starting structures in PBEsol, corrected for its size, and set against HSE06's band edges", "program": "VASP 6.6.1, with our DFT code for the band edges and the permittivity, and pydefect 0.10.1 for the correction"}, "notes": ["Charges from +1 to −3 were calculated, in a supercell of 48 atoms whose images lie 10.2 Å apart. There, at one mean-value k-point, away from Γ, VASP relaxed 19 defect structures with PBEsol, and then, with r²SCAN, the best at each charge that the defect held. A relaxation stops, often at its first step in the second functional, once it is predicted to gain under 4 meV more in the first or 8 meV in the second, and that gain is counted. One that runs out of steps may have up to 50 meV left. The size correction (after Kumagai and Oba) uses a static permittivity of 8.5 to 9.1 by axis.", "F₂ is taken as no richer than at 1000 K and 1 bar, and all else is at 0 K.", "The remaining notes are on the crystal's structure and ground state.", "r²SCAN puts Cu's and Ag's filled d levels too high, so such a compound's gap is typically 0.6 to 1.1 eV too narrow, and can close."], "caution": "Some of these results are doubtful; see the notes after them.", "structure": {"cell": {"a": 12.073, "b": 5.477, "c": 5.485, "beta": 116.09}, "sites": [["Cu", "4c", 0.1373, 0, 0.8612], ["Al", "4c", 0.1321, 0.5441, 0.4006], ["Te", "2a", 0, 0.2658, 0], ["S", "2b", 0, 0.7727, 0.5], ["S", "4c", 0.25, 0.2785, 0.7402]], "relaxed_in": "r²SCAN", "starting_structure": "a calculated one from the Open Quantum Materials Database"}, "values": {"host_band_gap_eV": 2.38, "stable_charges": [1, -1], "transition_levels": [{"charges": "+1/-1", "above_valence_band_eV": 1.77, "below_conduction_band_eV": 0.61}], "formation_energy_with_fermi_level_at_valence_band_top_eV": {"+1": 0.64, "-1": 4.18, "-2": 7.21, "-3": 9.64}, "formation_energy_with_fermi_level_in_mid_gap_eV": 1.83, "growth_for_these_energies": {"favours_the_defect": "most", "chemical_potentials_from_elements_at_0_K_eV": {"F": -4.84, "Te": -0.38}, "in_equilibrium_with": ["the phases into which the crystal would decompose, in its place", "elemental Cu", "solid CuAlS₂ from the Materials Project", "solid CuAlTe₂ from the Materials Project", "solid AlF₃ from the Materials Project", "solid CuAl₅S₈ from the Materials Project"]}}, "ground_state": {"method": "r²SCAN", "program": "our DFT code", "energy_above_hull_meV_per_atom": 46, "magnetic_order": "none"}, "notes_on_the_results": {"notes": ["Aligned by the mean electrostatic potential, HSE06's valence-band top lies 0.73 eV below r²SCAN's, and its conduction-band bottom 0.03 eV above r²SCAN's, whose gap is 1.63 eV with the supercell's settings. These values leave out spin–orbit coupling, which hardly changes the ground state's gap. Unless it is said below, a deep level stays put while those edges move, so its depth changes by that edge's shift.", "The level (+1/−1) takes more than one electron at once (negative U), and there the charge 0 lies 0.19 eV higher with its electron self-trapped (and its self-interaction taken out).", "At a charge of +1, it has 2 Al at 1.87 Å, where Te had 2 Cu at 2.56 Å and 2 Al at 2.57 Å (of which 2 Cu are now 3.64 Å away), and lies 1.0 Å off the site. At a charge of −1, it has 1 Al at 1.69 Å, where Te had 2 Cu at 2.56 Å and 2 Al at 2.57 Å (of which 2 Cu are now 2.98 Å away and 1 Al is now 2.81 Å away), and lies 1.0 Å off the site, and one Cu atom has moved 1.4 Å off its site.", "At a charge of −3 it or the atoms near it can rearrange, but the best such structure that was found misses being stable by 0.71 eV where it comes nearest: it has 1 Al at 1.76 Å and 1 Cu at 2.19 Å, where Te had 2 Cu at 2.56 Å and 2 Al at 2.57 Å (of which 1 Cu is now 2.88 Å away and 1 Al is now 3.37 Å away), and lies 1.6 Å off the site, and one Cu atom has moved 1.6 Å towards the defect's site.", "These energies put the crystal 46 meV per atom above its competing phases of other formulas, so it is taken as level with them, which narrows the chemical potentials' range or fixes them.", "The following capture's numbers are only for information, and aren't settled, since one of its two states is never stable. At a charge of 0 the defect can capture a hole from the valence-band top, which frees 1.95 eV. The atoms then move, by 4.7 amu^½ Å in mass-weighted distance, and give 0.87 eV to phonons, so the emission peaks at 1.09 eV. Of that relaxation, 0.05 eV is the correction for the cell's size, mostly for the ions' polarisation beyond it. The motion and its forces are only those within the cell. By the forces that set off that motion, the phonons' mean energy is 31 meV, and so the Huang–Rhys factor is 28. That makes the band 0.39 eV wide at half its height in the cold, and 0.53 eV at 300 K. The two states' parabolas cross 0.34 eV up, which is the classical barrier to capture without light. Any error in HSE06's gap passes into these energies. This capture is at the level (+1/0), 1.95 eV above the valence-band top and 0.43 eV below the conduction-band bottom. That isn't among the levels above, since the state at a charge of 0 misses being stable by 0.19 eV where it comes nearest. In that state the electron traps itself. 28% of its orbital is on one Al, with 14% on one S, 7% on one Cu and 6% on one F nearby. The Al's bond to F, of 1.87 Å, lengthens by 0.20 Å, and its 3 bonds to S, of 2.25 to 2.30 Å, lengthen by 0.12 Å. The Al moves 0.34 Å relative to those neighbours.", "At a charge of −3 at least one starting structure didn't settle, or rearranged the whole cell, and is left out.", "With the Fermi level at the valence-band top, the formation energy is 2.60 eV at a charge of 0. By these runs that charge is never stable.", "The size correction reaches 2.5 eV, so the energy at a charge of −3 is less sure. Only the nearest neighbours are listed, so longer bonds may be left out."], "on_the_method": {"known_error": "Twenty donors' levels were 0.15 eV from measured ones on average, but the seven deeper than 0.1 eV were 0.4 off and the worst 1.4; formation energies were 0.5 eV off for Schottky and Frenkel pairs, nearly all in halides, and a like calculation of neutral oxygen vacancies was 0.8 eV off."}}, "run_times": {"this_property": ["Our DFT code, r²SCAN single point (8 atoms, 60 k-points): 9 s on 4 vCPUs (AMD EPYC).", "Our DFT code, HSE06 single point with band energies (8 atoms, 60 k-points, bands at 4 k-points): 75 s on 16 vCPUs (AMD EPYC).", "Our DFT code, r²SCAN single point with band energies (8 atoms, 128 k-points, bands at 4 k-points): 7 s on 4 vCPUs (AMD EPYC).", "Our DFT code, r²SCAN DFPT Γ-point phonons, permittivity and Born charges with their ground state (8 atoms, 96 k-points, further k-points of its own for the field's response): 49 s on 16 vCPUs (AMD EPYC).", "pydefect, finite-size charge corrections, 23 runs: 2 to 3 s each on 4 vCPUs (AMD EPYC), summing to 48 s.", "Its runs, timed or not, include those on the perfect crystal, and any on an element, but not those behind its hull of competing phases."]}}